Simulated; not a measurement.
{"formula": "Y8C3Te2", "space_group": "C2/m", "property": "magnetic ground state among collinear orders", "method": {"name": "r²SCAN", "program": "dft", "known_error": "On metals with no moment on V to Ni or in an f shell in our tests, it told rightly whether a magnet has a net moment or is an antiferromagnet in 4 of 7, gave moments to 7 of 18 that have no magnetic order, and made weak magnets' moments several times too large. Its competing phases and elements may have used any of our builds. Put on one zero, their energies agreed within 0.13 meV per atom in nine of ten, but about one magnetic run in fifty ended in another state."}, "notes": ["The moments are spins alone, and a site's is that within a sphere whose radius is about 0.4 of its atom's shortest bond.", "A label such as Y1 counts that element's sites, in the structure's order.", "The values with spin–orbit coupling rest on a further run, with no atom moved and the spins started along c. All the others leave it out."], "caution": "Some of these results are doubtful; see the notes after them.", "values": {"magnetic_order": "ferromagnetic", "kind_of_order_is_decided_in_this_method": false, "net_moment_μB_per_formula_unit": 2.69, "magnetisation_T": 0.093, "site_moments_μB": {"Y1": 0.08, "Y2": 0.09, "Y3": 0.07, "C1": -0.04, "C2": -0.04}, "spin_polarisation_at_fermi_level_percent": -15, "with_spin_orbit": {"net_spin_moment_μB_per_formula_unit": 2.55}, "without_it_on_the_same_k_points": {"net_spin_moment_μB_per_formula_unit": 2.55}, "list_of_orders": [{"order": "parallel spins", "energy_meV_per_magnetic_atom": 0}, {"order": "no moments", "energy_meV_per_magnetic_atom": 22}]}, "structure": {"cell": {"a": 14.607, "b": 7.579, "c": 6.433, "beta": 108.29}, "sites": [["Y", "4i", 0.0949, 0, 0.7393], ["Y", "4i", 0.4026, 0, 0.2769], ["Y", "8j", 0.0939, 0.2363, 0.2375], ["C", "2a", 0, 0, 0], ["C", "4h", 0, 0.2549, 0.5], ["Te", "4i", 0.2522, 0, 0.5178]], "relaxed_in": "r²SCAN", "starting_structure": "a calculated one from the Alexandria database"}, "ground_state": {"method": "r²SCAN", "program": "dft", "energy_above_hull_meV_per_atom": 88}, "notes_on_the_results": {"notes": ["By their coarse meshes of k-points, the list's energies can be several meV off.", "The polarisation is averaged over about 0.1 eV, and is negative since it favours the minority spin.", "The magnetic order is undecided, since a rougher run with opposed spins, which are slight within the atomic spheres, ended near or below parallel spins and wasn't followed up. The values are for the lowest of the other states. The pairs that Te bridges at over 140° are Y–Te–Y at 6.07 Å (174°) and 6.12 Å (178°). DFT often gives a metal weak moments that the real one lacks, so this one's may not be real.", "No state is clearly lower than this one, of those found from eight collinear starts. The list's distances and energies, per Y, are from rougher runs with fewer k-points, on the structure relaxed from parallel spins. With the two compared states relaxed and with the full k-points, the best other state lies 20 meV per Y higher. Most of the moment lies outside the spheres of the atoms that count as magnetic, so these energies aren't couplings between those atoms' spins. One rougher run, whose opposed spins are slight within the atomic spheres, ended 3.6 meV per Y above parallel spins, and isn't counted among the other states. So parallel spins may lead by less or not at all."]}}